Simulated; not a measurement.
{"step": "SiBrCl* → SiBr* + Cl*", "face": "C49-TiSi₂(021)", "about": "Part of a network of reactions for the thermal atomic layer deposition of TiSi2 on itself. The slab was cut from the crystal at rev-vdW-DF2's lattice (a = 3.537, b = 13.585, c = 3.572 Å), and is 8.6 Å thick, with its lowest 56% of atoms held and Si outermost. In rev-vdW-DF2 it had the lowest surface energy, by only 0.1%, of 34 endings of 9 low-index faces that aren't polar, each in its smallest cell, at chemical potentials midway between those of the film's equilibria with its two neighbouring solids. In rev-vdW-DF2's tests of this slab with Cl, CO and an adatom, a finer k-mesh than the energies' moved an energy of adsorption by up to 0.010 eV (0.7%), a wider cell (where the site was the same) by 0.01 eV (0.8%), and more held layers by 0.04 eV (3.3%), where the percentages are of those energies' mean size. By rev-vdW-DF2's static energies this ending would take up more Si even at the film's Si-poor limit, so a lone fragment here binds to a face that would probably be partly covered. The solid TiSi2 of a cycle's reactions is the usual form, against which this one's static energy is -0.015 eV an atom in rev-vdW-DF2. The film is taken to be this form of the crystal, though it may grow in another, or be amorphous.", "method": "Plane-wave PAW DFT in our DFT code. rev-vdW-DF2 made the structures and vibrations, from starts that learned potentials proposed, and r²SCAN+rVV10, optB88-vdW and RPBE are single points on those structures. optB88-vdW is close kin to rev-vdW-DF2, so their agreement shows little, and RPBE has no dispersion, so it binds large fragments too weakly. A star marks what is adsorbed. Each fragment is alone in its cell on a clean face, where a film that grows is crowded and rough. Energies are electronic, with no zero-point energy unless they say so. The slab is Ti30Si60, with its lowest 50 atoms held, in a cell of 1.36 nm² by 25 Å, with a dipole correction. Its k-mesh is 2×2 shifted for structures and 3×3 for energies, which are extrapolated from a Gaussian smearing of 0.2 eV. Each energy had a search for lower electronic states. rev-vdW-DF2's also tested for a magnet, and the other methods have spin only where it found one. Wavenumbers are with the slab held still, so by the reduced mass the stretch of a bond to one of its atoms is too low, by up to about half where that atom is much the lighter. Reactants and products are each at their lowest found, and apart, from runs that aren't among those timed here. Atoms count as bonded within 1.22 times the sum of their covalent radii plus 0.1 Å, and hollows of different stacking aren't told apart.", "search": "The learned potential PET-MAD began 18 scans and 40 guesses with the bonds half made, and refined the lowest, which it also tried at 24 other places. Another learned potential climbed from 32 copies of the lowest tops. DFT tried 4 of the lowest paths, and a lower one may exist. Moves between sites and conformers are taken to be faster than the step. One calculator jumped between all these structures, which is the likely cause of any warning on its trajectory's energy.", "known_errors": ["Against 15 barriers of small molecules on Ru, Rh, Ir and NiAl, derived from measurements (three are those of functionals that match molecular beams, one of them RPBE), the mean absolute error was 0.41 eV (46% of the mean size) in rev-vdW-DF2, 0.50 (55%) in r²SCAN+rVV10, 0.35 (39%) in optB88-vdW and 0.16 (18%) in RPBE. On average rev-vdW-DF2 put the 7 from the gas 0.56 eV (77%) too low, the 5 splittings on the surface 0.29 eV (31%) too low and the 3 recombinations 0.28 eV (22%) too high. In rev-vdW-DF2, 29 differences between them of over 0.2 eV (0.87 on average) were 58% off, and 86% had the right sign. So rev-vdW-DF2 missed our pass mark (0.2 eV and 25%, with differences under 50% off and 85% right in sign). RPBE met it. Trends between faces are barely tested. No measured case had a halogen, a precursor or a large ligand, or was on Mo or a silicide.", "A random 162 steps were searched again on PET-MAD alone, about three times as hard and from another seed. In rev-vdW-DF2 its top was over 0.1 eV lower (about 14% of a typical barrier) in 24, and that much higher in 11. Only 10 of the lower ones were converged saddles that lead to the products, and those were at most 0.5 eV lower.", "As a test of the program alone, VASP made r²SCAN+rVV10 single points on the same structures for 1099 steps of smaller fragments without spin. Its barriers differed from our DFT code's by a mean 0.004 eV (0.6% of their mean size), and by at most 0.03."], "outcome": "The top is a saddle that was converged on DFT's forces, with a negative curvature along its mode. DFT relaxations from its two sides gave the structures before and after it. Those could stop at 0.05 eV/Å, so either may be a shelf and no true minimum.", "top_above_the_reactants_eV": {"rev-vdW-DF2": 0.4, "r²SCAN+rVV10": 0.59, "optB88-vdW": 0.45, "RPBE": 0.65, "range": "0.25 eV, 48% of their mean size (0.19 eV without RPBE)"}, "reaction_energy_eV": {"rev-vdW-DF2": -0.73, "r²SCAN+rVV10": -0.75, "optB88-vdW": -0.62, "RPBE": -0.58, "range": "0.17 eV, 25% of their mean size (0.13 eV without RPBE)", "signs": "agree"}, "rates": {"about": "By transition-state theory, at kT/h over the highest in free energy of the top and the two sides, with no tunnelling, diffusion or count of equivalent paths. Where two fragments meet, a constant is per site, and is to be multiplied by both coverages. The adsorbate's atoms vibrate harmonically on a rigid slab, with imaginary modes and those under 50 cm⁻¹ raised to that, which understates the entropy of what is loosely bound.", "°C": [200, 300, 400], "forward": {"rev-vdW-DF2_zero_point_change_to_the_top_eV": -0.02, "rev-vdW-DF2_prefactor_over_the_top_at_300_°C_per_s": "1.6e+12", "log10_rate_constant_per_s": {"rev-vdW-DF2": [8.1, 8.8, 9.4], "r²SCAN+rVV10": [6.1, 7.1, 7.9], "optB88-vdW": [7.6, 8.4, 9.0], "RPBE": [5.5, 6.7, 7.5], "range": [2.6, 2.1, 1.9], "range_without_RPBE": [2.0, 1.7, 1.5]}}, "backward": {"rev-vdW-DF2_zero_point_change_to_the_top_eV": -0.01, "rev-vdW-DF2_prefactor_over_the_top_at_300_°C_per_s": "2.5e+12", "log10_rate_constant_per_s": {"rev-vdW-DF2": [0.4, 2.5, 4.0], "r²SCAN+rVV10": [-1.8, 0.7, 2.5], "optB88-vdW": [1.1, 3.1, 4.5], "RPBE": [-0.6, 1.7, 3.3], "range": [2.9, 2.4, 2.0], "range_without_RPBE": [2.9, 2.4, 2.0]}}}, "in_rev-vdW-DF2": {"apart": {"SiBrCl*": "Si to 2 Si", "Cl*": "Cl to 1 Si and 1 Ti", "SiBr*": "Si to 4 Si and 2 Ti"}, "along_the_path": {"before": {"eV_against_the_top_on_the_structures_mesh": -0.02, "parting_Cl1–Si2_Å": 2.19, "bonded": "Cl to 1 Ti; Si to 1 Si and 1 Ti"}, "top": {"eV_against_the_top_on_the_structures_mesh": 0.0, "parting_Cl1–Si2_Å": 2.35, "bonded": "Cl to 1 Si and 1 Ti; Si to 1 Si and 1 Ti"}, "after": {"eV_against_the_top_on_the_structures_mesh": -1.09, "parting_Cl1–Si2_Å": 5.33, "bonded": "Cl to 1 Si and 1 Ti; Si to 4 Si and 2 Ti"}}, "at_the_top": {"bonds_to_the_slab_Å": {"Cl1–Si(s)": [2.56], "Cl1–Ti(s)": [2.69], "Si2–Si(s)": [2.39], "Si2–Ti(s)": [2.5]}, "own_bonds_Å": {"Cl1–Si2": 2.35, "Si2–Br3": 2.24}, "bader_charge_e": -0.48, "bader_charges_e": {"Cl1": -0.67, "Si2": 0.81, "Br3": -0.62}, "work_function_eV": {"clean": 4.95, "with_it": 4.88}, "d_band_centre_of_the_bonded_atoms_when_clean_eV": 1.01, "largest_move_of_a_slab_atom_Å": 0.39, "wavenumbers_cm-1": "18i 32 75 94 132 158 217 250 444", "structure_Å": "Cl1 0.00 0.00 1.36; Si2 -1.56 1.73 1.09; Br3 -2.00 2.08 3.26; Ti(s) 1.16 0.56 -1.01; Si(s) -0.62 -1.55 -0.59; Ti(s) -1.44 2.91 -1.10; Si(s) -3.28 0.74 -0.26"}}, "run_times": ["a search for a fragment's poses with the learned potential PET-MAD (93 atoms): 301 s on 16 vCPUs (AMD EPYC).", "a search for a step's saddles with the learned potential PET-MAD (93 atoms): 722 s on 16 vCPUs (AMD EPYC).", "rev-vdW-DF2 search for a saddle and its ends in our DFT code, with the learned potential PET-MAD choosing the steps, 2 runs (93 atoms): 578 to 1,252 s each on 16 vCPUs (AMD EPYC, Intel Xeon).", "rev-vdW-DF2 relaxation of a slab in our DFT code (90 atoms): 52 s on 16 vCPUs (Intel Xeon).", "rev-vdW-DF2 single point on a slab in our DFT code, with a search for lower electronic states, 3 runs (90 to 93 atoms): 31 to 283 s each on 16 vCPUs (AMD EPYC, Intel Xeon).", "r²SCAN+rVV10 single point on a slab in our DFT code, with a search for lower electronic states, 2 runs (90 to 93 atoms): 119 to 151 s each on 16 vCPUs (AMD EPYC).", "optB88-vdW single point on a slab in our DFT code, with a search for lower electronic states, 2 runs (90 to 93 atoms): 33 to 163 s each on 16 vCPUs (AMD EPYC, Intel Xeon).", "RPBE single point on a slab in our DFT code, with a search for lower electronic states, 2 runs (90 to 93 atoms): 32 to 44 s each on 16 vCPUs (AMD EPYC).", "searches for saddles and their ends with a learned potential, and not DFT (93 atoms): 18 s on one shared H100.", "rev-vdW-DF2 force constants of an adsorbate by finite differences in our DFT code (93 atoms): 284 s on 16 vCPUs (AMD EPYC)."]}